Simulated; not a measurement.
{"formula": "K2Ta2O3F6", "space_group": "Pnma", "property": "electric field gradients and quadrupole couplings", "method": {"name": "r²SCAN", "program": "dft", "known_error": "In our tests on 74 crystals, 83 quadrupole couplings of various elements lay typically 10% from the measured ones, and within 25% four times in five, though small ones can be far off."}, "notes": ["The gradients are for atoms at rest. Vzz is the tensor's principal value of largest size. A coupling is the size of eQVzz/h, for the isotope's tabulated quadrupole moment Q (Stone, IAEA, INDC(NDS)-0833, 2021). A site's number counts its element's sites in the structure's order.", "Spin–orbit coupling is left out, which can move the gradients at and beside Ta. In our tests it moved some heavy elements' by next to nothing, and Bi's in Bi₂Se₃ by over half.", "The remaining notes are on the crystal's structure and ground state.", "In a wide-gap oxide of Ti, V, Nb, Ta, Mo or W, the gap in r²SCAN is typically 0 to 15% below the measured edge of absorption, by our tests.", "With spin–orbit coupling a gap in r²SCAN is usually too narrow, so it needn't be nearer the real one than the gap without."], "caution": "Some of these results are doubtful; see the notes after them.", "values": {"sites": {"K1": {"Vzz_1e21_V_per_m2": -0.45, "asymmetry": 0.54, "Vzz_axis": "at 37° to its shortest bond (to F)", "isotope": "39K", "quadrupole_coupling_size_MHz": 0.652, "highest_NQR_line_MHz": 0.341}, "K2": {"Vzz_1e21_V_per_m2": 1.34, "asymmetry": 0.88, "Vzz_axis": "at 69° to its shortest bond (to F)", "isotope": "39K", "quadrupole_coupling_size_MHz": 1.95, "highest_NQR_line_MHz": 1.09}, "Ta1": {"Vzz_1e21_V_per_m2": 4.83, "asymmetry": 0.54, "isotope": "181Ta", "quadrupole_coupling_size_MHz": 370, "highest_NQR_line_MHz": 76.9}, "Ta2": {"Vzz_1e21_V_per_m2": 3.27, "asymmetry": 0.65, "isotope": "181Ta", "quadrupole_coupling_size_MHz": 251, "highest_NQR_line_MHz": 51.3}, "O1": {"Vzz_1e21_V_per_m2": 1.22, "asymmetry": 0.63, "isotope": "17O", "quadrupole_coupling_size_MHz": 0.758, "highest_NQR_line_MHz": 0.213}, "O2": {"Vzz_1e21_V_per_m2": 1.48, "asymmetry": 0.13, "isotope": "17O", "quadrupole_coupling_size_MHz": 0.913, "highest_NQR_line_MHz": 0.273}, "F1": {"Vzz_1e21_V_per_m2": 4.21, "asymmetry": 0.22}, "F2": {"Vzz_1e21_V_per_m2": 4.06, "asymmetry": 0.09}, "F3": {"Vzz_1e21_V_per_m2": 3.94, "asymmetry": 0.11}, "F4": {"Vzz_1e21_V_per_m2": 4.38, "asymmetry": 0.17}}}, "structure": {"cell": {"a": 10.192, "b": 5.598, "c": 14.405}, "sites": [["K", "4c", 0.0615, 0.25, 0.0985], ["K", "4c", 0.2551, 0.25, 0.7906], ["Ta", "4c", 0.2198, 0.25, 0.5081], ["Ta", "4c", 0.4348, 0.25, 0.1507], ["O", "4c", 0.1063, 0.25, 0.4025], ["O", "8d", 0.1337, -0.0011, 0.573], ["F", "4c", 0.2655, 0.25, 0.2187], ["F", "4c", 0.3573, 0.25, 0.6051], ["F", "8d", 0.0132, 0.5124, 0.7436], ["F", "8d", 0.1634, 0.5142, 0.9471]], "relaxed_in": "r²SCAN", "starting_structure": "a measured one from the Crystallography Open Database"}, "ground_state": {"method": "r²SCAN", "program": "dft", "energy_above_hull_meV_per_atom": 0, "magnetic_order": "none"}, "notes_on_the_results": {"notes": ["Where the asymmetry is near 1, Vzz's sign and axis say little.", "The remaining notes are on the crystal's structure and ground state.", "The ground state's band edges weren't searched for again with spin–orbit coupling, so its gap with that may be too wide."]}, "run_times": {"this_property": ["r²SCAN single point with electric field gradients (52 atoms, 48 k-points): 18 s on 16 vCPUs (AMD EPYC)."]}}